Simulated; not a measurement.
{"formula": "Ba8SbP3I4", "space_group": "R-3m", "property": "relaxed structure and formation energy", "method": {"name": "r²SCAN+rVV10", "program": "dft"}, "notes": ["A learned potential took the relaxation's first steps, and DFT finished it. No distortion of lower symmetry was looked for, except any that an order of spins or orbitals brings, so the crystal may be unstable against one.", "The values with spin–orbit coupling rest on a further run, with no atom moved. All the others leave it out.", "The hull is built from a list of measured and predicted phases of these elements, in the same method. Most of those were relaxed by a learned potential and then loosely by DFT, which in a few left the potential's cell as it was.", "A label such as Ba1 counts that element's sites, in the structure's order.", "Our list of phases has no other structure of this formula, so none was compared.", "The gap in r²SCAN+rVV10 is typically 20 to 30% too narrow, by our tests.", "With spin–orbit coupling a gap in r²SCAN+rVV10 is usually too narrow, so it needn't be nearer the real one than the gap without."], "caution": "Some of these results are doubtful; see the notes after them.", "structure": {"cell": {"a": 9.619, "c": 24.729}, "sites": [["Ba", "6c", 0, 0, 0.2662], ["Ba", "18h", 0.1604, 0.8396, 0.598], ["Sb", "3a", 0, 0, 0], ["P", "9e", 0.5, 0, 0], ["I", "3b", 0, 0, 0.5], ["I", "9d", 0.5, 0, 0.5]], "relaxed_in": "r²SCAN+rVV10", "before_relaxation": {"source": "a calculated one from the Alexandria database", "space_group": "R-3m", "cell": {"a": 9.694, "c": 25.31}, "sites": [["Ba", "6c", 0, 0, 0.2672], ["Ba", "18h", 0.1598, 0.8402, 0.5987], ["Sb", "3a", 0, 0, 0], ["P", "9e", 0.5, 0, 0], ["I", "3b", 0, 0, 0.5], ["I", "9d", 0.5, 0, 0.5]]}}, "values": {"formation_energy_eV_per_atom": -1.689, "energy_above_hull_meV_per_atom": 11, "cohesive_energy_eV_per_atom": 4.01, "band_gap_eV": 1.28, "density_g_per_cm3": 4.58, "volume_Å3_per_atom": 41.28, "magnetic_order": "none", "formation_energy_with_spin_orbit_eV_per_atom": -1.683, "band_gap_with_spin_orbit_eV": 1.17, "dimensions_of_bonding": 3, "is_polar": false, "nearest_neighbours_Å": {"Ba–P": 3.21, "Ba–Sb": 3.34, "Ba–I": 3.61}, "neighbours": {"Ba1": "3 P at 3.24 Å and 3 I at 3.71 Å [BaP₃I₃ octahedron, angles 81 to 96°]", "Ba2": "2 P at 3.21 Å, 1 Sb at 3.34 Å and 3 I (1 at 3.61 and 2 at 3.73 Å)", "Sb": "6 Ba at 3.34 Å [octahedron, angles 83 to 97°]", "P": "6 Ba (4 at 3.21 and 2 at 3.24 Å)", "I1": "6 Ba at 3.61 Å", "I2": "6 Ba (2 at 3.71 and 4 at 3.73 Å)"}, "lowest_mixture_of_other_formulas": [{"formula": "Ba2PI", "space_group": "R-3m", "share_of_atoms": 0.75, "formation_energy_eV_per_atom": -1.711, "structure_is_by_analogy": true}, {"formula": "Ba2SbI", "space_group": "R-3m", "share_of_atoms": 0.25, "formation_energy_eV_per_atom": -1.67, "structure_is_from": "OQMD"}], "energy_above_that_mixture_meV_per_atom": 11}, "notes_on_the_results": {"notes": ["Through its 3 P and 3 I, Ba1 shares edges with 12 Ba, and corners with 6 Ba (Ba–P/I–Ba 180°). Through its 2 P and 3 I, Ba2 shares edges with 8 Ba, and corners with 9 Ba (Ba–P/I–Ba 84 to 180°). That count leaves out Sb.", "The formation energy is relative to bcc Ba, rhombohedral Sb, black P (measured enthalpies usually start from red P or else from white P, which lies higher) and solid I₂.", "No moments survive from a start with parallel spins.", "Whether the band gap is direct is left open, since the calculated cell is nearly 4 copies of a smaller one, whose bands it folds together."], "on_the_method": {"known_error": "On compounds with a large volume per atom in our tests, it missed measured formation enthalpies by 0.06 eV per atom and volumes by 1.7% on average. Its competing phases and elements may have used any of our builds. Put on one zero, their energies agreed within 0.13 meV per atom in nine of ten, but about one magnetic run in fifty ended in another state."}}, "run_times": {"relaxation_and_ground_state": ["The learned potential PET-MAD, first guess at the structure, which DFT may not use (16 atoms): 12 s on 4 vCPUs (AMD EPYC).", "r²SCAN+rVV10 single point, 2 runs (16 atoms): 15 s (2×2×2 k-mesh) and 30 s (16 k-points, spin-polarised) on 4 vCPUs (Intel Xeon).", "r²SCAN+rVV10 relaxation, 2 runs (16 atoms): 9 s (16 k-points, 5 steps) and 12 s (4×4×4 k-mesh, 2 steps) on 16 vCPUs (Intel Xeon).", "r²SCAN+rVV10 single point with band energies (16 atoms, 16 k-points, bands at 26 k-points): 9 s on 16 vCPUs (Intel Xeon).", "r²SCAN+rVV10 single point with band energies (16 atoms, 16 k-points, bands at 3 k-points): 19 s on 4 vCPUs (Intel Xeon).", "r²SCAN+rVV10+SOC single point with band energies, 2 runs (16 atoms, 2×2×2 k-mesh): 18 s (with a search for the band edges over many further k-points) and 41 s (bands at 9 k-points) on 16 vCPUs (Intel Xeon).", "Together these used 29 vCPU-minutes."]}}